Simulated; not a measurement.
{"formula": "AuGeSe3", "space_group": "C2/m", "property": "relaxed structure and formation energy", "method": {"name": "r²SCAN+rVV10", "program": "dft", "known_error": "On crystals of molecules or chains in our tests, it missed measured formation enthalpies by 0.07 eV per atom and volumes by 3% on average. Its competing phases and elements may have used any of our builds. Put on one zero, their energies agreed within 0.13 meV per atom in nine of ten, but about one magnetic run in fifty ended in another state."}, "notes": ["The values with spin–orbit coupling rest on a further run, with no atom moved. All the others leave it out.", "The hull is built from a list of measured and predicted phases of these elements, in the same method. Most of those were relaxed by a learned potential and then loosely by DFT, which in a few left the potential's cell as it was.", "In our tests the cohesive energies of 22 transition metals missed by 0.4 eV per atom on average, and a compound carries its elements' errors in proportion.", "The states at the Fermi level are averaged over about 0.1 eV.", "A label such as Se1 counts that element's sites, in the structure's order.", "The formation energy is relative to fcc Au, diamond Ge and trigonal Se.", "Our list of phases has no other structure of this formula, so none was compared."], "values": {"formation_energy_eV_per_atom": -0.136, "energy_above_hull_meV_per_atom": 80, "cohesive_energy_eV_per_atom": 3.33, "band_gap_eV": 0.0, "states_at_fermi_level_per_eV_per_atom": 0.39, "unenhanced_sommerfeld_coefficient_mJ_per_K2_per_mol_of_atoms": 0.92, "density_g_per_cm3": 6.66, "volume_Å3_per_atom": 25.24, "magnetic_order": "none", "formation_energy_with_spin_orbit_eV_per_atom": -0.133, "band_gap_with_spin_orbit_eV": 0.0, "states_at_fermi_level_with_spin_orbit_per_eV_per_atom": 0.4, "dimensions_of_bonding": 1, "is_polar": false, "nearest_neighbours_Å": {"Ge–Se": 2.39, "Au–Se": 2.55}, "neighbours": {"Au": "5 Se (2 at 2.55, 2 at 2.56 and 1 at 3.26 Å) [AuSe₄ square, angles 85 to 95°]", "Ge": "4 Se (1 at 2.39 and 3 at 2.41 Å) [GeSe₄ tetrahedron, angles 103 to 113°]", "Se1": "2 Ge at 2.41 Å (103° apart)", "Se2": "1 Ge at 2.41 Å and 3 Au (2 at 2.56 and 1 at 3.26 Å)", "Se3": "1 Ge at 2.39 Å and 2 Au at 2.55 Å"}, "shortest_distances_of_other_pairs_Å": {"Au–Ge": 3.61, "Au–Au": 3.76, "Ge–Ge": 3.76}, "lowest_mixture_of_other_formulas": [{"formula": "GeSe2", "space_group": "I-42d", "share_of_atoms": 0.6, "formation_energy_eV_per_atom": -0.301, "structure_is_from": "the Materials Project"}, {"formula": "AuSe", "space_group": "C2/m", "share_of_atoms": 0.4, "formation_energy_eV_per_atom": -0.088, "structure_is_from": "the Materials Project"}], "energy_above_that_mixture_meV_per_atom": 80}, "structure": {"cell": {"a": 13.63, "b": 3.761, "c": 9.907, "beta": 96.22}, "sites": [["Au", "4i", 0.1151, 0, 0.4062], ["Ge", "4i", 0.425, 0, 0.2063], ["Se", "4i", 0.1356, 0, 0.93], ["Se", "4i", 0.3549, 0, 0.4193], ["Se", "4i", 0.3989, 0, 0.7682]], "relaxed_in": "r²SCAN+rVV10", "before_relaxation": {"source": "a calculated one from the Alexandria database", "space_group": "C2/m", "cell": {"a": 14.463, "b": 3.814, "c": 10.242, "beta": 97.76}, "sites": [["Au", "4i", 0.1115, 0, 0.407], ["Ge", "4i", 0.4178, 0, 0.2139], ["Se", "4i", 0.1391, 0, 0.9229], ["Se", "4i", 0.3524, 0, 0.4237], ["Se", "4i", 0.4125, 0, 0.7623]]}}, "notes_on_the_results": {"notes": ["DFT reaches this structure both by itself and after a learned potential has taken the relaxation's first steps. No distortion of lower symmetry was looked for, except any that an order of spins or orbitals brings, so the crystal may be unstable against one.", "Through its 5 Se, Au shares edges with 4 Au, and corners with 5 Ge. Through its 4 Se, Ge shares corners with 5 Au and 2 Ge (Ge–Se–Ge 103°).", "The strongest bonds, judged by their lengths, form chains, and the shortest contact between those is Au–Se at 3.26 Å.", "No lower state came from starting with parallel or opposed spins."]}, "run_times": {"relaxation_and_ground_state": ["The learned potential PET-MAD, first guess at the structure, which DFT may not use (10 atoms): 13 s on 4 vCPUs (AMD EPYC).", "r²SCAN+rVV10 single point, 6 runs (10 atoms): from 15 s (144 k-points, light settings) to 18 s (150 k-points, light settings) on 4 vCPUs (AMD EPYC), summing to 1.7 min.", "r²SCAN+rVV10 single point, 8 runs (spin-polarised, light settings): from 9 s (10 atoms, 144 k-points) to 22 s (20 atoms, 72 k-points) on 16 vCPUs (AMD EPYC), summing to 2.0 min.", "r²SCAN+rVV10 relaxation, 7 runs (10 atoms): from 12 s (81 k-points, 6 steps) to 74 s (144 k-points, spin-polarised, 16 steps) on 16 vCPUs (AMD EPYC), summing to 4.2 min.", "r²SCAN+rVV10 single point with band energies (10 atoms, 180 k-points, bands at 277 k-points): 19 s on 16 vCPUs (AMD EPYC).", "r²SCAN+rVV10 single point with density of states (10 atoms, 96 k-points, 768-point k-mesh for the density of states): 17 s on 16 vCPUs (AMD EPYC).", "r²SCAN+rVV10+SOC single point with density of states (10 atoms, 96 k-points, 768-point k-mesh for the density of states): 51 s on 16 vCPUs (AMD EPYC).", "Together these used 2.2 vCPU-hours."]}}